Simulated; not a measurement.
{"formula": "Cs3ScPu2Te6", "space_group": "C2/m", "property": "magnetic ground state among collinear orders", "method": {"name": "r²SCAN+rVV10", "program": "dft", "known_error": "On compounds of Ce, Yb and the actinides in our tests, it told rightly whether a magnet has a net moment or is an antiferromagnet in 29 of 41, and gave moments to 30 of 43 that have no magnetic order."}, "notes": ["The moments are spins alone, and a site's is that within a sphere whose radius is about 0.4 of its atom's shortest bond.", "A label such as Te2 counts that element's sites, in the structure's order.", "The values with spin–orbit coupling rest on a further run, with no atom moved and the spins started along c. All the others leave it out. A small change in an actinide's spin doesn't show that the coupling matters little.", "A partly filled 5f shell has several states in r²SCAN, and a calculation can end in one that is up to 0.1 eV per atom above the lowest, with another gap and another ranking of the magnetic orders.", "The moments on plutonium are the spins alone, without the orbital moment, which opposes the spin and is usually as large or larger. The real moments on plutonium, and their order, may be quite different, or they may vanish. With five 5f electrons plutonium's real moment is about 1 μB at most, and with six it is zero, so a larger spin here doesn't mean a larger real moment.", "The fillings of the 5f orbitals in these states weren't compared, so some of the difference between them may not be a coupling of the spins.", "With moments on an open 5f shell, the gap in r²SCAN+rVV10 was typically one to two thirds of HSE06's in our tests, both without spin–orbit coupling, which may narrow them."], "caution": "Some of these results are doubtful; see the notes after them.", "values": {"magnetic_order": "antiferromagnetic", "kind_of_order_is_decided_in_this_method": true, "net_moment_μB_per_formula_unit": 0.0, "site_moments_μB": {"Pu": [4.97, -4.97], "Te2": [0.05, -0.05]}, "with_spin_orbit": {"sizes_of_spin_moments_μB": {"Pu": 4.79}}, "without_it_on_the_same_k_points": {"sizes_of_spin_moments_μB": {"Pu": 4.97}}, "list_of_orders": [{"order": "spins opposed in all of the Pu–Pu pairs at 4.52 Å, none at 4.55 Å and all at 9.14 Å", "energy_meV_per_magnetic_atom": -42}, {"order": "the ground state's order (spins opposed in all of the Pu–Pu pairs at 4.52 Å, none at 4.55 Å and none at 9.14 Å)", "energy_meV_per_magnetic_atom": -42}, {"order": "spins opposed in none of the Pu–Pu pairs at 4.52 Å, half at 4.55 Å and all at 9.14 Å", "energy_meV_per_magnetic_atom": -41}, {"order": "spins opposed in none of the Pu–Pu pairs at 4.52 Å, half at 4.55 Å and none at 9.14 Å", "energy_meV_per_magnetic_atom": -41}, {"order": "parallel spins", "energy_meV_per_magnetic_atom": 0}]}, "structure": {"cell": {"a": 7.799, "b": 13.68, "c": 9.18, "beta": 106.79}, "sites": [["Cs", "2a", 0, 0, 0], ["Cs", "4g", 0, 0.3273, 0], ["Sc", "2d", 0, 0.5, 0.5], ["Pu", "4h", 0, 0.1659, 0.5], ["Te", "4i", 0.2461, 0, 0.691], ["Te", "8j", 0.2206, 0.3417, 0.6876]], "relaxed_in": "r²SCAN+rVV10", "starting_structure": "a calculated one from the Alexandria database"}, "ground_state": {"method": "r²SCAN+rVV10", "program": "dft", "energy_above_hull_meV_per_atom": 8}, "notes_on_the_results": {"notes": ["By their coarse meshes of k-points, the list's energies can be several meV off.", "Spins are opposed in 1/3 of the Pu–Pu pairs at 4.53 Å. The spins form (010) layers 2.3 to 4.5 Å apart, two up and two down.", "This is the lowest state found from 12 collinear starts. The list's distances and energies, per Pu, are from rougher runs with fewer k-points, on the structure relaxed from parallel spins. With the two compared states relaxed and with the full k-points, this state lies 34 meV per Pu below parallel spins. The order that is lowest in the list has no final run to set against this one, so the pattern of the opposed spins is in doubt. The list leaves out further states, from −39 up.", "The ground state's band edges weren't searched for again with spin–orbit coupling, so its gap with that may be too wide."]}}